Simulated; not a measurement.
{"formula": "Sr2Pt4Ga3P", "space_group": "P-4m2", "property": "Bader charges", "method": {"name": "r²SCAN, with Bader's analysis of the density", "program": "our DFT code", "known_error": "In our tests on over 100 crystals, our DFT code's and VASP's mean charges of an element differed by 0.01 e in the median, and by about 0.3 e at most, in perchlorates, where our DFT code's match a calculation with all the electrons."}, "notes": ["Sites are numbered by element in the order of the structure's list, and are given only where an element's atoms differ by 0.05 e or more.", "A Bader charge is not an oxidation state: in a salt it's usually smaller, and in an alloy it also counts how the atoms share the space.", "Our own script averages the atoms' charges, and gives any maximum of the density on a bond between two like atoms of a non-metal or metalloid to those atoms.", "Electrons between the atoms, as in an electride, count as an atom's unless the density has a maximum there.", "The values leave out spin–orbit coupling."], "structure": {"cell": {"a": 4.426, "c": 9.874}, "sites": [["Sr", "2g", 0, 0.5, 0.2542], ["Pt", "1a", 0, 0, 0], ["Pt", "1b", 0.5, 0.5, 0], ["Pt", "2g", 0, 0.5, 0.6141], ["Ga", "1c", 0.5, 0.5, 0.5], ["Ga", "2g", 0, 0.5, 0.8731], ["P", "1d", 0, 0, 0.5]], "relaxed_in": "r²SCAN", "starting_structure": "a calculated one from the Alexandria database"}, "values": {"mean_charges_e": {"Sr": 1.44, "Pt": -1.05, "Ga": 0.53, "P": -0.26}, "charges_of_unlike_sites_e": {"Pt1": -0.99, "Pt2": -0.99, "Pt3": -1.11, "Ga1": 0.57, "Ga2": 0.5}, "mean_basin_volumes_Å3": {"Sr": 17.5, "Pt": 24.4, "Ga": 14.4, "P": 17.4}}, "ground_state": {"method": "r²SCAN", "program": "our DFT code", "energy_above_hull_meV_per_atom": 64, "magnetic_order": "none"}, "run_times": {"this_property": ["Our DFT code, r²SCAN single point with Bader charges (10 atoms, 486 k-points): 54 s on 4 vCPUs (AMD EPYC)."]}}